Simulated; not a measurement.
{"formula": "CsPbGaF6", "space_group": "P312", "property": "relaxed structure and formation energy", "method": {"name": "r²SCAN", "program": "dft", "known_error": "On oxides and halides in our tests, it missed measured formation enthalpies by 0.07 eV per atom and volumes by 1% on average. Its competing phases and elements may have used any of our builds. Put on one zero, their energies agreed within 0.13 meV per atom in nine of ten, but about one magnetic run in fifty ended in another state."}, "notes": ["A learned potential took the relaxation's first steps, and DFT finished it. No distortion of lower symmetry was looked for, except any that an order of spins or orbitals brings, so the crystal may be unstable against one.", "The values with spin–orbit coupling rest on a further run, with no atom moved. All the others leave it out. In our tests on four compounds of Pb, formation energies lay 0.12 eV per atom below measured enthalpies on average without the coupling, and 0.03 below with it.", "The hull is built from a list of measured and predicted phases of these elements, in the same method. Most of those were relaxed by a learned potential and then loosely by DFT, which in a few left the potential's cell as it was.", "Without spin–orbit coupling, which lowers free atoms of Tl, Pb, Bi and Po, the cohesive energy is too high.", "The formation energy is relative to bcc Cs, fcc Pb, α-Ga and F₂ molecules.", "Our list of phases has no other structure of this formula, so none was compared.", "Without spin–orbit coupling, the gap in r²SCAN of a halide of Tl or Pb is typically about 10% too narrow.", "With spin–orbit coupling a gap in r²SCAN is usually too narrow, so it needn't be nearer the real one than the gap without."], "values": {"formation_energy_eV_per_atom": -2.822, "energy_above_hull_meV_per_atom": 53, "cohesive_energy_eV_per_atom": 4.11, "band_gap_eV": 4.9, "gap_is_direct": false, "least_direct_gap_eV": 5.22, "density_g_per_cm3": 4.58, "volume_Å3_per_atom": 21.1, "magnetic_order": "none", "formation_energy_with_spin_orbit_eV_per_atom": -2.78, "band_gap_with_spin_orbit_eV": 4.59, "least_direct_gap_with_spin_orbit_eV": 4.84, "dimensions_of_bonding": 3, "is_polar": false, "nearest_neighbours_Å": {"Ga–F": 1.91, "Pb–F": 2.45, "Cs–F": 3.03}, "neighbours": {"Cs": "6 F at 3.03 Å [CsF₆ octahedron, angles 83 to 107°]", "Pb": "6 F at 2.45 Å", "Ga": "6 F at 1.91 Å [GaF₆ octahedron, angles 86 to 93°]", "F": "1 Ga at 1.91 Å, 1 Pb at 2.45 Å (Ga–F–Pb 105°) and 1 Cs at 3.03 Å"}, "shortest_distances_of_other_pairs_Å": {"Pb–Ga": 3.46}, "lowest_mixture_of_other_formulas": [{"formula": "Cs3Ga2F9", "space_group": "P6_3/mmc", "share_of_atoms": 0.518, "formation_energy_eV_per_atom": -3.048, "structure_is_by_analogy": true}, {"formula": "Pb5Ga3F19", "space_group": "I4cm", "share_of_atoms": 0.333, "formation_energy_eV_per_atom": -2.746, "structure_is_from": "the Materials Project"}, {"formula": "PbF2", "space_group": "Fm-3m", "share_of_atoms": 0.148, "formation_energy_eV_per_atom": -2.557, "structure_is_from": "the Materials Project"}], "energy_above_that_mixture_meV_per_atom": 53}, "structure": {"cell": {"a": 6, "c": 6.091}, "sites": [["Cs", "1a", 0, 0, 0], ["Pb", "1d", "1/3", "2/3", 0.5], ["Ga", "1f", "2/3", "1/3", 0.5], ["F", "6l", 0.4136, 0.0659, 0.6789]], "relaxed_in": "r²SCAN", "before_relaxation": {"source": "a calculated one from the Alexandria database", "space_group": "P312", "cell": {"a": 6.083, "c": 6.096}, "sites": [["Cs", "1a", 0, 0, 0], ["Pb", "1d", "1/3", "2/3", 0.5], ["Ga", "1f", "2/3", "1/3", 0.5], ["F", "6l", 0.4137, 0.0636, 0.6817]]}}, "notes_on_the_results": {"notes": ["Through its 6 F, Pb shares edges with 3 Ga. Through its 6 F, Ga shares edges with 3 Pb. That count leaves out Cs.", "No moments survive from a start with parallel spins.", "The band gap is indirect, from a point near k = (0.67, −0.33, 0.45) to A. The least direct gap lies at A. Here k is in the reciprocal axes of the conventional cell."]}, "run_times": {"relaxation_and_ground_state": ["The learned potential PET-MAD, first guess at the structure, which DFT may not use (9 atoms): 13 s on 4 vCPUs (AMD EPYC).", "r²SCAN single point, 3 runs (9 atoms): from 10 s (4×4×4 k-mesh) to 17 s (6×6×6 k-mesh) on 4 vCPUs (Intel Xeon), summing to 43 s.", "r²SCAN relaxation (9 atoms, 4×4×4 k-mesh, 5 steps): 15 s on 4 vCPUs (Intel Xeon).", "r²SCAN single point with band energies, 3 runs (9 atoms, 4×4×4 k-mesh): from 13 s (bands at 12 k-points) to 21 s (bands at 63 k-points) on 4 vCPUs (Intel Xeon), summing to 51 s.", "r²SCAN+SOC single point with band energies, 2 runs (9 atoms, 4×4×4 k-mesh): 15 s (bands at 11 k-points) and 15 s (with a search for the band edges over many further k-points) on 16 vCPUs (Intel Xeon).", "Together these used 16 vCPU-minutes."]}}